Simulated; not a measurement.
{"material": "amorphous SiO₂/largely crystalline HfO₂ with an oxide layer of 75% Ca and 25% Sc", "family": "dipole layers between amorphous silica and largely crystalline hafnia", "design": {"dopant": "Ca", "codopant": "Sc", "share": 25}, "added_cations_1e14_per_cm2": {"Ca": 5.44, "Sc": 1.81}, "method": "Learned potentials made this structure. NEP89 quenched the two films, and PET-MAD relaxed them, and then, with every mass set to 25 u, melted the middle of the stack at 5000 K, held it at 3200 K for 4.5 ps, cooled it to 1400 K in 9 ps and then to 100 K, and relaxed it. r²SCAN at 500 eV (PAW, Γ point, dipole correction) then relaxed it for up to 12 steps, towards 0.12 eV/Å. Atoms tagged 0 stayed where the potentials put them, and those tagged 2 moved as one body. The undoped stacks' and crystalline oxides' values were calculated beforehand in the DFT code, with the same PAW files. A threshold shift is the vacuum step of a blank, which is the same stack with a layer of HfO₂, less this stack's.", "check_against_measurements": "This method missed its check: for six elements, differences between mean shifts were 0.32 V off, where 0.25 was allowed and predicting no change gives 0.44. That supports a large change's direction, and not its size. The other quantities are unchecked. No measured shift was compared for Ca. Measured with Sc alone, in other stacks: −0.05 V for a whole film of its oxide, with fixed charge taken out (Adachi et al., ECS Transactions 11(4), 157, 2007).", "limits": "There is no silicon channel, gate metal or fixed charge, and the layer was put at the interface by hand. The potentials have no explicit long-range electrostatics. PET-MAD's energies favour large dipoles more than r²SCAN's do, so it probably exaggerates differences between layers. The slab's free faces can set its gap. The melt's height is fixed by an assumed volume for each oxide, which the added thickness mostly repeats.", "note": "This is one small glass. Its step scatters from glass to glass by 0.6 to 1.2 V, depending on the layer, so only the mean of many is a prediction. A state's shares are as the DFT code divides it among the atoms, and another division would give other shares.", "zero_of_the_shifts": "The blank only adds HfO₂ to HfO₂, which should shift nothing, yet its vacuum step lies 0.26 ± 0.05 V from that of the stack with no layer, for an unknown cause. So the zero of these shifts is unsure by about that much, and those from the blank were mostly more negative than the measured ones.", "threshold_shift_of_all_cells_V": {"mean": -0.64, "standard_error": 0.078, "cells": 128, "mean_from_the_stack_with_no_layer": -0.376}, "r2SCAN": {"vacuum_step_hafnia_less_silica_eV": 0.366, "slab_gap_eV": 2.284, "highest_filled_state_shares": {"O": 0.94, "Si": 0.0, "Hf": 0.04, "Ca": 0.01, "Sc": 0.0}, "lowest_empty_state_shares": {"O": 0.51, "Si": 0.49, "Hf": 0.0, "Ca": 0.0, "Sc": 0.0}, "threshold_shift_V": -1.717, "largest_force_left_eV_per_angstrom": 0.117, "dopants": {"Ca": {"effective_coordination_number": 4.73, "oxygen_bond_angstrom": 2.31, "share_of_its_oxygens_on_Si": 0.35, "share_of_its_oxygens_on_Hf": 0.65}, "Sc": {"effective_coordination_number": 4.6, "oxygen_bond_angstrom": 2.063, "share_of_its_oxygens_on_Si": 0.33, "share_of_its_oxygens_on_Hf": 0.56}}, "Si_O_Si_bridges": 44, "oxygens_on_one_Si": 7, "O_O_bonds": 0}, "structure_from_the_learned_potentials": {"cell_angstrom": [10.5, 10.5, 28.0], "elements": "O O O O Si O O Si O Si O Si O O O O O Si Si O O Si Si Si O Si O O O Si O O O Si Si O O O Si O Si O O Si O Si O O Si O O O O O Si O O O O O O Si O Si Si O O O Si O O Si O O Hf O O O O O Hf O Hf Hf O O O Hf Hf O Hf Hf O O Hf Hf O O O O O O O O O Hf O O Hf Hf O O O O O O O Hf O O O Hf Hf Hf O Hf Hf O O O Hf O O O Hf O O O Hf O Hf O Hf O Ca O O Sc Ca Ca Ca O O Ca O O Ca O O Sc O", "tags": "11101010110011101010101001111111010100000111000000000001100111001111000111221212221211212222211111112212122121221211212111211122221221122111212211111111111111111", "positions_angstrom": [[7.317, 9.064, 11.482], [10.008, 8.801, 12.079], [10.164, 2.801, 12.005], [5.884, 2.443, 5.425], [4.46, 1.663, 10.617], [0.564, 1.267, 5.34], [7.002, 2.147, 12.301], [8.22, 1.629, 8.226], [8.192, 7.207, 9.965], [6.89, 7.582, 11.005], [4.979, 0.571, 7.191], [3.121, 4.092, 7.608], [8.388, 10.187, 13.632], [0.981, 9.178, 9.974], [2.978, 6.192, 11.47], [8.508, 2.124, 5.186], [5.514, 2.856, 10.242], [9.2, 8.319, 5.803], [1.779, 8.198, 8.943], [8.0, 7.351, 5.197], [5.268, 0.382, 9.896], [5.835, 0.018, 8.444], [8.684, 9.758, 12.096], [1.862, 1.843, 8.703], [3.276, 1.653, 5.557], [4.691, 7.913, 8.872], [8.103, 2.189, 9.738], [3.191, 4.881, 9.04], [0.488, 1.796, 9.597], [2.245, 5.568, 10.229], [1.057, 4.534, 10.721], [1.401, 6.692, 9.349], [7.012, 6.582, 7.474], [0.314, 4.326, 12.148], [3.934, 6.487, 6.095], [3.325, 8.614, 9.33], [9.583, 1.3, 7.422], [5.411, 6.386, 5.401], [4.66, 1.943, 6.375], [0.157, 7.94, 5.153], [6.974, 6.236, 5.872], [1.018, 0.563, 11.81], [7.459, 4.665, 13.825], [10.402, 1.503, 11.067], [1.915, 0.639, 7.611], [9.534, 1.0, 5.819], [1.792, 3.168, 7.74], [2.84, 7.321, 5.236], [8.152, 7.243, 8.434], [7.395, 0.229, 8.037], [2.162, 9.77, 5.35], [4.149, 7.168, 7.537], [7.429, 4.682, 5.554], [3.195, 5.057, 6.32], [1.643, 8.293, 5.733], [7.478, 4.374, 10.986], [5.533, 7.313, 10.166], [9.048, 9.944, 5.552], [7.467, 2.858, 7.467], [9.114, 0.502, 11.159], [7.077, 6.596, 12.237], [7.03, 2.808, 10.851], [4.41, 3.12, 7.464], [1.981, 0.748, 5.966], [7.848, 5.13, 12.354], [3.093, 1.821, 9.733], [5.86, 8.893, 8.318], [4.185, 1.555, 12.192], [7.337, 3.072, 5.859], [9.196, 7.953, 7.406], [1.437, 8.235, 7.33], [0.983, 9.406, 11.608], [2.308, 8.341, 17.19], [9.331, 8.242, 17.206], [2.323, 0.293, 22.419], [0.57, 6.691, 22.843], [7.174, 1.99, 15.195], [2.326, 9.539, 20.834], [7.699, 0.349, 18.858], [5.824, 9.547, 20.831], [9.322, 0.294, 22.417], [5.823, 7.02, 21.032], [9.331, 9.624, 18.673], [5.823, 0.296, 22.415], [0.581, 5.582, 18.747], [5.845, 3.169, 17.198], [5.823, 1.77, 21.025], [7.447, 1.864, 17.434], [7.574, 8.133, 21.315], [7.574, 4.251, 22.788], [5.822, 5.546, 22.42], [0.574, 2.879, 21.317], [4.074, 4.25, 22.791], [0.628, 3.144, 19.16], [7.666, 6.945, 17.431], [9.014, 1.255, 14.779], [0.449, 1.485, 14.863], [4.139, 5.742, 18.897], [4.127, 1.572, 15.074], [1.178, 4.565, 13.457], [0.573, 4.249, 22.788], [9.324, 7.015, 21.022], [2.899, 0.648, 17.768], [7.576, 6.693, 22.842], [7.553, 8.293, 19.161], [7.574, 2.883, 21.314], [2.323, 7.012, 21.028], [0.425, 0.232, 18.557], [4.072, 8.131, 21.318], [9.386, 4.342, 18.626], [7.573, 9.501, 22.79], [0.572, 9.498, 22.785], [4.109, 8.633, 19.095], [2.323, 1.762, 21.027], [5.683, 0.572, 17.37], [5.938, 8.362, 17.163], [4.071, 6.692, 22.847], [5.8, 4.501, 18.727], [9.324, 1.765, 21.027], [7.491, 7.103, 15.328], [4.085, 3.124, 19.157], [2.364, 4.46, 18.694], [4.072, 2.882, 21.316], [4.057, 7.107, 17.295], [5.858, 5.793, 17.014], [2.155, 9.614, 18.727], [2.322, 5.542, 22.42], [5.822, 4.298, 20.833], [4.072, 1.442, 22.843], [4.074, 9.5, 22.792], [4.152, 1.969, 17.031], [7.572, 1.444, 22.84], [9.32, 9.542, 20.832], [9.299, 5.688, 16.986], [5.971, 9.623, 18.733], [9.324, 4.292, 20.83], [0.573, 1.44, 22.846], [2.449, 5.822, 17.117], [0.636, 6.997, 17.231], [0.539, 8.288, 19.194], [9.323, 5.545, 22.414], [7.545, 3.058, 19.172], [0.574, 8.128, 21.314], [2.325, 4.291, 20.835], [2.441, 7.027, 13.483], [2.13, 9.013, 12.623], [0.81, 6.772, 15.266], [5.88, 5.73, 14.959], [7.032, 9.315, 15.396], [0.76, 1.865, 17.171], [2.656, 4.609, 15.172], [2.538, 3.276, 16.977], [7.611, 5.547, 18.898], [9.399, 5.851, 14.736], [9.485, 5.337, 12.333], [4.166, 6.835, 15.211], [2.471, 0.834, 13.638], [8.682, 0.278, 16.44], [4.772, 4.198, 14.338], [5.602, 2.486, 13.86], [9.183, 2.922, 17.112]]}, "structure_after_r2SCAN": {"cell_angstrom": [10.5, 10.5, 28.0], "elements": "O O O O Si O O Si O Si O Si O O O O O Si Si O O Si Si Si O Si O O O Si O O O Si Si O O O Si O Si O O Si O Si O O Si O O O O O Si O O O O O O Si O Si Si O O O Si O O Si O O Hf O O O O O Hf O Hf Hf O O O Hf Hf O Hf Hf O O Hf Hf O O O O O O O O O Hf O O Hf Hf O O O O O O O Hf O O O Hf Hf Hf O Hf Hf O O O Hf O O O Hf O O O Hf O Hf O Hf O Ca O O Sc Ca Ca Ca O O Ca O O Ca O O Sc O", "tags": "11101010110011101010101001111111010100000111000000000001100111001111000111221212221211212222211111112212122121221211212111211122221221122111212211111111111111111", "positions_angstrom": [[7.316, 8.928, 11.507], [10.026, 8.628, 11.964], [10.068, 2.673, 11.855], [5.884, 2.443, 5.425], [4.473, 1.63, 10.572], [0.564, 1.267, 5.34], [7.016, 1.955, 12.142], [8.22, 1.629, 8.226], [8.202, 7.121, 9.959], [6.902, 7.456, 11.008], [4.979, 0.571, 7.191], [3.121, 4.092, 7.608], [8.557, 10.082, 13.53], [0.974, 9.127, 9.905], [2.99, 6.073, 11.489], [8.508, 2.124, 5.186], [5.532, 2.793, 10.134], [9.2, 8.319, 5.803], [1.8, 8.14, 8.931], [8.0, 7.351, 5.197], [5.241, 0.319, 9.888], [5.835, 0.018, 8.444], [8.73, 9.626, 12.008], [1.862, 1.843, 8.703], [3.276, 1.653, 5.557], [4.708, 7.892, 8.876], [8.172, 2.17, 9.719], [3.252, 4.868, 9.026], [0.493, 1.721, 9.556], [2.282, 5.492, 10.218], [1.143, 4.375, 10.621], [1.443, 6.628, 9.343], [7.012, 6.582, 7.474], [0.323, 4.137, 11.998], [3.934, 6.487, 6.095], [3.336, 8.562, 9.353], [9.583, 1.3, 7.422], [5.411, 6.386, 5.401], [4.66, 1.943, 6.375], [0.157, 7.94, 5.153], [6.974, 6.236, 5.872], [0.971, 0.44, 11.772], [7.665, 4.376, 13.655], [10.363, 1.35, 10.984], [1.915, 0.639, 7.611], [9.534, 1.0, 5.819], [1.792, 3.168, 7.74], [2.84, 7.321, 5.236], [8.152, 7.243, 8.434], [7.395, 0.229, 8.037], [2.162, 9.77, 5.35], [4.149, 7.168, 7.537], [7.429, 4.682, 5.554], [3.195, 5.057, 6.32], [1.643, 8.293, 5.733], [7.461, 4.303, 10.882], [5.554, 7.238, 10.138], [9.048, 9.944, 5.552], [7.467, 2.858, 7.467], [9.111, 0.302, 10.964], [7.088, 6.44, 12.219], [7.032, 2.74, 10.776], [4.41, 3.12, 7.464], [1.981, 0.748, 5.966], [7.946, 5.006, 12.233], [3.104, 1.821, 9.705], [5.863, 8.887, 8.32], [4.206, 1.486, 12.128], [7.337, 3.072, 5.859], [9.196, 7.953, 7.406], [1.437, 8.235, 7.33], [0.985, 9.29, 11.544], [2.576, 7.908, 16.946], [9.596, 7.764, 16.973], [2.603, -0.251, 22.168], [0.85, 6.147, 22.592], [7.371, 1.603, 15.06], [2.606, 8.995, 20.583], [7.938, -0.152, 18.694], [6.104, 9.003, 20.58], [9.602, -0.25, 22.166], [6.103, 6.476, 20.781], [9.578, 9.148, 18.436], [6.103, -0.248, 22.164], [0.837, 5.081, 18.532], [6.092, 2.726, 17.006], [6.103, 1.226, 20.774], [7.637, 1.37, 17.282], [7.854, 7.589, 21.064], [7.854, 3.707, 22.537], [6.103, 5.002, 22.169], [0.855, 2.335, 21.066], [4.354, 3.706, 22.54], [0.888, 2.641, 18.896], [7.937, 6.474, 17.201], [9.292, 1.012, 14.839], [0.741, 1.128, 14.731], [4.395, 5.26, 18.688], [4.359, 1.116, 14.911], [1.108, 4.234, 13.368], [0.853, 3.705, 22.537], [9.604, 6.471, 20.771], [3.15, 0.196, 17.579], [7.856, 6.149, 22.591], [7.824, 7.783, 18.914], [7.854, 2.339, 21.063], [2.603, 6.468, 20.778], [0.686, -0.271, 18.346], [4.352, 7.587, 21.068], [9.659, 3.824, 18.361], [7.854, 8.957, 22.539], [0.852, 8.954, 22.534], [4.377, 8.116, 18.84], [2.603, 1.218, 20.776], [5.913, 0.126, 17.211], [6.222, 7.922, 16.923], [4.351, 6.148, 22.596], [6.057, 4.054, 18.505], [9.604, 1.221, 20.776], [7.762, 6.698, 15.121], [4.341, 2.621, 18.909], [2.63, 3.991, 18.463], [4.353, 2.338, 21.065], [4.315, 6.68, 17.109], [6.097, 5.367, 16.799], [2.418, 9.138, 18.503], [2.603, 4.998, 22.169], [6.103, 3.754, 20.582], [4.352, 0.898, 22.592], [4.354, 8.956, 22.541], [4.394, 1.536, 16.861], [7.852, 0.9, 22.589], [9.601, 8.998, 20.581], [9.586, 5.197, 16.756], [6.239, 9.127, 18.51], [9.604, 3.748, 20.58], [0.853, 0.896, 22.595], [2.71, 5.388, 16.905], [0.898, 6.551, 17.065], [0.82, 7.779, 18.932], [9.603, 5.001, 22.163], [7.863, 2.564, 18.927], [0.854, 7.584, 21.063], [2.605, 3.747, 20.584], [2.631, 6.978, 13.511], [2.171, 8.894, 12.512], [1.069, 6.438, 15.082], [6.086, 5.398, 14.76], [7.336, 8.904, 15.181], [1.106, 1.371, 17.005], [2.817, 4.244, 14.929], [2.798, 2.85, 16.73], [7.888, 5.04, 18.644], [9.699, 5.46, 14.544], [9.569, 5.255, 12.097], [4.415, 6.539, 15.012], [2.619, 0.56, 13.523], [8.91, -0.212, 16.312], [4.955, 3.844, 14.237], [5.777, 2.13, 13.79], [9.44, 2.376, 16.77]]}, "run_times": ["melt and quench of 2 cells with the learned potential PET-MAD, 64 runs (161 atoms): 2,062 to 7,058 s each on 4 vCPUs (AMD EPYC, Intel Xeon).", "r²SCAN relaxation, 128 runs (161 atoms): 92 to 856 s each on 16 vCPUs (AMD EPYC, Intel Xeon).", "HSE06 single point, 4 runs (161 atoms): 427 to 442 s each on 16 vCPUs (AMD EPYC)."]}